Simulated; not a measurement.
{"step": "Ta(CH3)3(NH)Cl2* + H* → Ta(CH3)2(NH)Cl2* + CH4*", "face": "ε-TaN(10-11)", "about": "Part of a network of reactions for the thermal atomic layer deposition of TaN on itself. The slab was cut from the crystal at rev-vdW-DF2's lattice (a = 5.210, c = 2.913 Å), and is 9.2 Å thick, with its lowest 58% of atoms held and N outermost. In rev-vdW-DF2 it had the lowest surface energy of 12 endings with the film's own formula, of 4 low-index faces that aren't polar, each in its smallest cell. In rev-vdW-DF2's tests of this slab with Cl, CO and an adatom, a finer k-mesh than the energies' moved an energy of adsorption by up to 0.02 eV (0.7%), a wider cell (where the site was the same) by 0.006 eV (0.3%), and more held layers by 0.03 eV (1.1%), where the percentages are of those energies' mean size. Vibrations are taken on a rigid slab, so by the reduced mass the stretch of a bond to one of its N, other than H's, can be a quarter or more too low. The film is taken to be this form of the crystal, though it may grow in another, or be amorphous.", "method": "Plane-wave PAW DFT in our DFT code. rev-vdW-DF2 made the structures and vibrations, from starts that learned potentials proposed, and r²SCAN+rVV10, optB88-vdW and RPBE are single points on those structures. optB88-vdW is close kin to rev-vdW-DF2, so their agreement shows little, and RPBE has no dispersion, so it binds large fragments too weakly. A star marks what is adsorbed. Each fragment is alone in its cell on a clean face, where a film that grows is crowded and rough. Energies are electronic, with no zero-point energy unless they say so. The slab is Ta48N48, with its lowest 56 atoms held, in a cell of 1.12 nm² by 27.5 Å, with a dipole correction. Its k-mesh is 2×2 shifted for structures and 3×3 shifted for energies, which are extrapolated from a Gaussian smearing of 0.2 eV. Each energy had a search for lower electronic states. rev-vdW-DF2's also tested for a magnet, and the other methods have spin only where it found one. Wavenumbers are with the slab held still, so by the reduced mass the stretch of a bond to one of its atoms is too low, by up to about half where that atom is much the lighter. Reactants and products are each at their lowest found, and apart, from runs that aren't among those timed here. Atoms count as bonded within 1.22 times the sum of their covalent radii plus 0.1 Å, and hollows of different stacking aren't told apart.", "search": "The learned potential PET-MAD began 18 scans and 40 guesses with the bonds half made, and refined the lowest, which it also tried at 24 other places. Another learned potential climbed from 32 copies of the lowest tops. DFT tried 2 of the lowest paths, and a lower one may exist. Moves between sites and conformers are taken to be faster than the step. One calculator jumped between all these structures, which is the likely cause of any warning on its trajectory's energy.", "known_errors": ["Against 15 barriers of small molecules on Ru, Rh, Ir and NiAl, derived from measurements (three are those of functionals that match molecular beams, one of them RPBE), the mean absolute error was 0.41 eV (46% of the mean size) in rev-vdW-DF2, 0.50 (55%) in r²SCAN+rVV10, 0.35 (39%) in optB88-vdW and 0.16 (18%) in RPBE. On average rev-vdW-DF2 put the 7 from the gas 0.56 eV (77%) too low, the 5 splittings on the surface 0.29 eV (31%) too low and the 3 recombinations 0.28 eV (22%) too high. In rev-vdW-DF2, 29 differences between them of over 0.2 eV (0.87 on average) were 58% off, and 86% had the right sign. So rev-vdW-DF2 missed our pass mark (0.2 eV and 25%, with differences under 50% off and 85% right in sign). RPBE met it. Trends between faces are barely tested. No measured case had a halogen, a precursor or a large ligand, or was on Mo or a silicide.", "In all 26 whole reactions that were checked against tabulated enthalpies (of metal halides, carbonyls and RuO₄), all four methods put the way from the gaseous precursor to the film too far uphill, by a mean 1.6 to 1.9 eV a molecule (47% to 57% of the mean size). Their spread doesn't show this error, and how it's shared among the steps is unknown.", "A random 162 steps were searched again on PET-MAD alone, about three times as hard and from another seed. In rev-vdW-DF2 its top was over 0.1 eV lower (about 14% of a typical barrier) in 24, and that much higher in 11. Only 10 of the lower ones were converged saddles that lead to the products, and those were at most 0.5 eV lower.", "As a test of the program alone, VASP made r²SCAN+rVV10 single points on the same structures for 1099 steps of smaller fragments without spin. Its barriers differed from our DFT code's by a mean 0.004 eV (0.6% of their mean size), and by at most 0.03."], "outcome": "On the lowest proposed path DFT couldn't converge this step's saddle, so the barrier is only an estimate, which may be too high or too low. The top is no stationary point: DFT relaxed it with its reacting coordinates held where PET-MAD's path was highest, and with springs on any other bond within the adsorbate that was about to part. ", "reaction_energy_eV": {"rev-vdW-DF2": -0.93, "r²SCAN+rVV10": -0.94, "optB88-vdW": -0.93, "RPBE": -1.19, "range": "0.26 eV, 26% of their mean size (0.01 eV without RPBE)", "signs": "agree"}, "in_rev-vdW-DF2": {"apart": {"Ta(CH3)3(NH)Cl2*": "Ta to 4 Ta; C to 1 Ta (×2); H to 1 Ta (×2); Cl to 1 Ta; N to 2 Ta", "H*": "H to 2 Ta", "Ta(CH3)2(NH)Cl2*": "Ta to 1 N and 2 Ta; Cl to 1 Ta (×2); N to 2 Ta", "CH4*": "C to 1 Ta; H to 1 Ta"}, "at_the_top": {"bonds_to_the_slab_Å": {"Ta1–Ta(s)": [3.1], "Cl14–Ta(s)": [2.55, 2.64], "Cl15–Ta(s)": [2.42], "N16–Ta(s)": [2.1, 2.48], "H18–Ta(s)": [2.22]}, "own_bonds_Å": {"Ta1–C2": 2.18, "Ta1–C6": 2.35, "Ta1–C10": 2.15, "Ta1–Cl14": 2.8, "Ta1–Cl15": 2.8, "Ta1–N16": 2.02, "Ta1–H18": 1.84}, "bader_charge_e": -1.4, "bader_charges_e": {"Ta1": 2.09, "C2": -0.43, "C6": -0.31, "C10": -0.41, "Cl14": -0.6, "Cl15": -0.62, "N16": -1.38}, "work_function_eV": {"clean": 4.28, "with_it": 4.25}, "d_band_centre_of_the_bonded_atoms_when_clean_eV": 0.9, "largest_move_of_a_slab_atom_Å": 0.21, "wavenumbers_cm-1": "967i 37 58 73 105 110 123 138 155 166 172 202 215 223 243 252 278 284 289 297 394 451 500 503 575 603 613 616 628 662 758 834 975 989 1150 1160 1179 1361 1373 1377 1387 1389 1406 1716 2886 2904 2910 2954 2981 2986 3009 3034 3043 3303", "structure_Å": "Ta1 0.00 0.00 2.26; C2 1.59 -0.47 3.67; H3 1.94 0.48 4.11; H4 2.47 -1.04 3.33; H5 1.09 -1.05 4.47; C6 -1.98 -1.21 2.62; H7 -2.30 -2.14 2.11; H8 -1.64 -1.50 3.63; H9 -2.82 -0.51 2.68; C10 -0.99 1.22 3.74; H11 -1.18 0.65 4.66; H12 -1.94 1.65 3.40; H13 -0.30 2.05 3.98; Cl14 2.43 0.82 1.13; Cl15 0.61 -2.71 1.90; N16 -0.13 1.57 1.00; H17 -1.06 2.00 1.09; H18 -1.29 -0.92 1.33; Ta(s) -0.98 -0.05 -0.68; Ta(s) 2.51 -0.13 -1.24; Ta(s) 1.11 2.51 -0.41; Ta(s) 1.19 -2.67 -0.46"}}, "run_times": ["a search for a fragment's poses with the learned potential PET-MAD (113 atoms): 1,268 s on 16 vCPUs (Intel Xeon).", "a search for a step's saddles with the learned potential PET-MAD (114 atoms): 2,406 s on 16 vCPUs (AMD EPYC).", "rev-vdW-DF2 search for a saddle and its ends in our DFT code, with the learned potential PET-MAD choosing the steps, 2 runs (114 atoms): 2,819 to 4,248 s each on 16 vCPUs (AMD EPYC).", "rev-vdW-DF2 relaxation of a slab in our DFT code (96 atoms): 72 s on 16 vCPUs (AMD EPYC).", "rev-vdW-DF2 single point on a slab in our DFT code, with a search for lower electronic states, 3 runs (96 to 114 atoms): 88 to 871 s each on 16 vCPUs (AMD EPYC, Intel Xeon).", "r²SCAN+rVV10 single point on a slab in our DFT code, with a search for lower electronic states, 2 runs (96 to 114 atoms): 280 to 339 s each on 16 vCPUs (AMD EPYC).", "optB88-vdW single point on a slab in our DFT code, with a search for lower electronic states, 2 runs (96 to 114 atoms): 127 to 530 s each on 16 vCPUs (Intel Xeon).", "RPBE single point on a slab in our DFT code, with a search for lower electronic states, 2 runs (96 to 114 atoms): 103 to 107 s each on 16 vCPUs (Intel Xeon).", "searches for saddles and their ends with a learned potential, and not DFT (114 atoms): 43 s on one shared H100.", "rev-vdW-DF2 force constants of an adsorbate by finite differences in our DFT code, 3 runs (114 atoms): 915 to 1,759 s each on 16 vCPUs (AMD EPYC, Intel Xeon)."]}